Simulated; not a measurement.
{"formula": "BaMgO2", "space_group": "Cmcm", "property": "point defect", "of": {"defect": "Mg vacancy"}, "method": {"name": "HSE06 supercell at one k-point, with the atoms held where r²SCAN left them after a search in PBEsol, and corrected for its size", "program": "VASP 6.6.1, with our DFT code for the band gap and the permittivities, and pydefect 0.10.1 for the correction", "known_error": "This sort of defect wasn't checked systematically, but donors' levels deeper than 0.1 eV were 0.3 eV from measured ones on average, and anion vacancies' 0.5 eV; it binds localised holes less deeply than our study in r²SCAN, by up to 2 eV in the widest gaps."}, "notes": ["Charges from +4 to −2 were calculated, in a supercell of 48 atoms whose images lie 10.0 Å apart. There, at one mean-value k-point, away from Γ, VASP relaxed 40 defect structures with PBEsol, and then, with r²SCAN, the best at each charge that the defect held. A relaxation stops, often at its first step in the second functional, once it is predicted to gain under 4 meV more in the first or 8 meV in the second, and that gain is counted. One that runs out of steps may have up to 50 meV left. The size correction (after Kumagai and Oba) uses a static permittivity of 13 to 21 by axis.", "Each charge's spin was chosen at a k-point that splits degenerate levels, and in PBEsol unless another came close there, so a higher one may be the true one. Only the nearest neighbours are listed, so longer bonds may be left out.", "The remaining notes are on the crystal's structure and ground state.", "The gap in r²SCAN is typically 20 to 30% too narrow, by our tests."], "caution": "Some of these results are doubtful; see the notes after them.", "structure": {"cell": {"a": 3.484, "b": 12.075, "c": 5.985}, "sites": [["Ba", "4c", 0, 0.3717, 0.25], ["Mg", "4c", 0, 0.1039, 0.25], ["O", "4a", 0, 0, 0], ["O", "4c", 0, 0.6887, 0.25]], "relaxed_in": "r²SCAN", "starting_structure": "a calculated one from the Open Quantum Materials Database"}, "values": {"host_band_gap_eV": 4.68, "stable_charges": null, "transition_levels": [{"charges": "+3/+2", "above_valence_band_eV": 0.09, "below_conduction_band_eV": 4.59}, {"charges": "+2/+1", "above_valence_band_eV": 0.61, "below_conduction_band_eV": 4.08}, {"charges": "+1/-1", "above_valence_band_eV": null, "below_conduction_band_eV": null}, {"charges": "-1/-2", "above_valence_band_eV": 1.15, "below_conduction_band_eV": 3.53}]}, "ground_state": {"method": "r²SCAN", "program": "our DFT code", "energy_above_hull_meV_per_atom": 72, "magnetic_order": "none"}, "notes_on_the_results": {"notes": ["VASP then ran HSE06 on eight of the defect's structures and on the perfect cell, with the atoms held. Those are the states that were stable in r²SCAN or might become so, and the hybrid hasn't tested any other charge. The valence-band top is the perfect cell's highest level, moved by r²SCAN's step from its k-point to the true top, and the gap of 4.7 eV is HSE06's by our DFT code.", "The study in r²SCAN has these doubts. The closed shell at a charge of 0 came out unstable beside a stable open one, from whose structure it wasn't started. So a lower form or spin of it may have been missed, and its energy and levels aren't settled. By this method a hole also traps itself in the perfect crystal, by 0.39 eV, so no more than the rest of its depth binds it to the defect. The hybrid ran only on its structures, so a level beside a charge of 0 isn't settled here either.", "A hybrid can put a charge's structures and spins in another order than r²SCAN does, and tends to favour bonds between anions. So any other one that r²SCAN had relaxed was to be repeated too, if by r²SCAN's differences of energy it would come within 0.2 eV of being stable in HSE06, or within 0.8 eV where it has more such bonds than r²SCAN's choice. That added one run, at a charge of +2, but that changes none of the stable states.", "As the Fermi level rises through the gap, the defect's charge seems to go from +3 to +2, then +1, then −1, then −2. (+3/+2) lies 0.09 eV above the valence-band top and 4.59 eV below the conduction-band bottom. (+2/+1) lies 0.61 eV above the valence-band top and 4.08 eV below the conduction-band bottom. (+1/−1) isn't settled, and came out 1.00 eV above the valence-band top and 3.69 eV below the conduction-band bottom. It takes more than one electron at once, but there the charge 0 lies 0.09 eV higher, so near that a negative U isn't shown. (−1/−2) lies 1.15 eV above the valence-band top and 3.53 eV below the conduction-band bottom.", "At a charge of −2, its 4 nearest O (at first 1.95 to 2.02 Å away) move by 0.1 to 0.3 Å outwards. At a charge of −1, with one unpaired electron and 79% of the atoms' spin on one O, its 4 nearest O (at first 1.95 to 2.02 Å away) move by 0.1 to 0.3 Å outwards. At a charge of +1, with one unpaired electron and 75% of the atoms' spin on two O, one O atom nearby moves 2.2 Å, into the empty site, and then has 1 O at 1.41 Å. At a charge of +2, with two unpaired electrons and 69% of the atoms' spin on two O, one O atom nearby moves 2.1 Å, into the empty site, and then has 1 O at 1.39 Å. At a charge of +3, with one unpaired electron and 77% of the atoms' spin on two O, one O atom nearby moves 2.1 Å, into the empty site, and then has 1 O at 1.43 Å, while one other O atom moves 2.1 Å, and 4 atoms have between them formed 2 O–O bonds of 1.43 Å.", "At a charge of +1, HSE06 leaves a force of 1.6 eV/Å, net of any in the perfect cell, on an atom, so that state might gain up to some tenths of an eV by relaxing. With self-interaction taken out, the study in r²SCAN traps a hole 1.58 eV from the valence-band top, at a charge of −1. Methods can differ by half an eV or more on such a carrier, even on one structure.", "Where this defect's charge is +4 or +3, an atom has left its site, or a carrier lies some way off, so the defect has no clear centre. The size correction's point charge is then put at whichever of several places, among the defect's parts, makes the correction largest. One point charge describes so extended a defect only roughly, so those energies and their levels are less sure.", "At a charge of 0 or above, the vacancy's holes can bond the anions around it in many ways. So further starting structures brought those anions together, or moved one towards the empty site. The most promising new structures, if any, were also relaxed in r²SCAN, and count where it finds them clearly lower. A still lower one isn't ruled out. That near the valence-band top, and at so high a charge, (+3/+2) may not lie in the gap at all, given the error of the correction for the cell's size.", "In the study in r²SCAN, the last hole at a charge of +3 is bound hardly more deeply, if at all, than one that traps itself in the perfect crystal, which gains 0.39 eV with its self-interaction avoided. So it may belong or pass to the host, and that charge may not be stable. HSE06 often makes so wide a gap too narrow, by a few tenths of an eV or, in the widest, by over 2 eV, so levels may lie further from one edge or both than is given, and one just inside the true gap may be missed.", "The remaining notes are on the crystal's structure and ground state.", "The crystal's relaxation began in space group Pnma with 16 atoms in the primitive cell, and ended within 0.03 Å of the higher symmetry of space group Cmcm.", "Another structure of this formula, one from the Materials Project in space group P3_121, lies 17 meV per atom below the crystal."]}, "run_times": {"this_property": ["Our DFT code, r²SCAN single point (8 atoms, 80 k-points): 7 s on 4 vCPUs (Intel Xeon).", "Our DFT code, HSE06 single point with band energies (8 atoms, 48 k-points, bands at 1 k-point): 15 s on 16 vCPUs (Intel Xeon).", "Our DFT code, r²SCAN single point with band energies (8 atoms, 162 k-points, bands at 4 k-points): 9 s on 4 vCPUs (Intel Xeon).", "Our DFT code, r²SCAN DFPT Γ-point phonons, permittivity and Born charges with their ground state (8 atoms, 80 k-points, further k-points of its own for the field's response): 12 s on 16 vCPUs (AMD EPYC).", "pydefect, finite-size charge corrections, 55 runs: 1 to 4 s each on 4 vCPUs (AMD EPYC), summing to 2.1 min.", "Its runs, timed or not, include those on the perfect crystal, and the semilocal search for the defect's structures."]}}